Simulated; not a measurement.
{"material": "amorphous Al₀.₉Hf₀.₁O₁.₃₃N₀.₁₅ on GaN", "family": "amorphous insulators on GaN and silicon carbide", "design": {"channel": "GaN", "host": "Al", "guest": "Hf", "share": 0.1, "nitrogen": 0.1}, "what": "one periodic stack of amorphous Al₀.₉Hf₀.₁O₁.₃₃N₀.₁₅ and GaN(0001), with two interfaces", "formula": "Al46Ga120Hf5H18N128O76", "method": "Quenched from the melt with the learned potential PET-MAD, and partly relaxed in r²SCAN with the channel's inner planes held. The barriers use this stack's line-up, HSE06 edges for the channel, and dielectric-dependent PBE0 edges for the vibrating glass. The channel is two mirrored halves, whose backs are capped with hydrogen and face each other across a gap.", "check_against_measurements": {"summary": "Barriers for holes were compared with 18 photoemission values from three groups, mostly of simple oxides on GaN. A change of insulator within one group's values was 0.63 eV off, against 1.03 eV for predicting no change, but among the metal oxides alone it was hardly better than predicting no change. Barriers for electrons failed the same check (1.6 eV off, no better than no change), and oxynitrides, the interface's own dipole and the other properties are unchecked.", "properties": {"barrier for holes": {"bar": "missed, with an error in a change of 0.63 eV, where 0.5 was allowed and predicting no change gives 1.03", "least_change_taken_as_resolved": "0.65 eV"}}, "failed": {"barrier for electrons": "an error in a change of 1.63 eV, against a bar of 0.50 and 1.60 for predicting no change"}}, "known_limit": "Against 12 measured cases on GaN and SiC, ten of this method's conduction edges were within about 0.8 eV, as often high as low. MgO's was about 3 eV too low, and that of an oxide of Al and Ti 1.5 eV too high. So a change in the barrier for electrons between insulators was no better than predicting none.", "caveats": ["By our own rule, a cell is partly crystallised if its cations' strongest Bragg peak is over half a perfect crystal's. Glassy ones have 0.15 to 0.4 of it, and some lie between.", "The hybrid's gaps of these glasses can miss those of real films by about 2 eV either way. Silica's is 9.9 eV against a measured 8.9 (Afanas'ev and Stesmans, 2000), and MgO's barriers on GaN are 2.3 eV for holes and 0.1 for electrons, against a measured 1.2 and 2.8 (Supardan and colleagues, 2019)."], "against_photoemission": "This very pair wasn't compared. In the check's Al₂O₃ on GaN, the insulator's conduction edge over the channel's valence edge is 0.13 eV above the median of 3 series of measurements (whose values span 0.8 eV), and the barrier for holes is within 0.1 eV of the median of 2 series of measurements (whose values span 0.8 eV). Nitrogen moves the valence edge, and this design may miss by another amount.", "quench_ps": 13.8, "partly_crystallised": false, "strongest_bragg_peak_of_the_cations": 0.252, "barriers_ev": {"electrons": 2.148, "holes": 1.11}, "r2scan_gap_at_one_k_point_ev": 1.732, "largest_force_left_ev_angstrom": 0.07, "structure_from_learned_potential": {"lattice_angstrom": [[9.567, 5.524, 0.0], [-9.567, 5.524, 0.0], [0.0, 0.0, 45.628]], "sites_fractional": [["Ga", 0.9993, 0.4972, 0.6156], ["Ga", 0.1655, 0.8323, 0.6138], ["Ga", 0.9985, 0.9993, 0.6127], ["Ga", 0.1654, 0.3289, 0.6142], ["Ga", 0.3354, 0.6607, 0.6135], ["Ga", 0.3332, 0.1674, 0.6159], ["Ga", 0.5042, 0.4929, 0.6147], ["Ga", 0.6704, 0.826, 0.6152], ["Ga", 0.4905, 0.9917, 0.614], ["Ga", 0.6604, 0.3235, 0.6154], ["Ga", 0.8362, 0.6643, 0.6141], ["Ga", 0.826, 0.1563, 0.6152], ["N", 0.1672, 0.6627, 0.6008], ["N", 0.3297, 0.9989, 0.6002], ["N", 0.1646, 0.1646, 0.5998], ["N", 0.3354, 0.4932, 0.6009], ["N", 0.5023, 0.8286, 0.6018], ["N", 0.5013, 0.3286, 0.5996], ["N", 0.668, 0.6613, 0.6002], ["N", 0.8299, 0.9955, 0.6], ["N", 0.6623, 0.1587, 0.6011], ["N", 0.8309, 0.492, 0.602], ["N", 0.9995, 0.8327, 0.6002], ["N", 0.9946, 0.3271, 0.6023], ["Ga", 0.1666, 0.666, 0.558], ["Ga", 0.3329, 0.0007, 0.5578], ["Ga", 0.1673, 0.1667, 0.5577], ["Ga", 0.334, 0.4987, 0.5579], ["Ga", 0.5009, 0.833, 0.5582], ["Ga", 0.5001, 0.3325, 0.5578], ["Ga", 0.6667, 0.666, 0.5578], ["Ga", 0.8327, 0.9996, 0.5576], ["Ga", 0.6663, 0.1661, 0.5582], ["Ga", 0.8326, 0.4983, 0.5585], ["Ga", 0.0, 0.8334, 0.5576], ["Ga", 0.9991, 0.3325, 0.5585], ["N", 0.0, 0.5, 0.544], ["N", 0.1667, 0.8333, 0.544], ["N", 0.0, 0.0, 0.544], ["N", 0.1667, 0.3333, 0.544], ["N", 0.3333, 0.6667, 0.544], ["N", 0.3333, 0.1667, 0.544], ["N", 0.5, 0.5, 0.544], ["N", 0.6667, 0.8333, 0.544], ["N", 0.5, 0.0, 0.544], ["N", 0.6667, 0.3333, 0.544], ["N", 0.8333, 0.6667, 0.544], ["N", 0.8333, 0.1667, 0.544], ["Ga", 0.0, 0.5, 0.5011], ["Ga", 0.1667, 0.8333, 0.5011], ["Ga", 0.0, 0.0, 0.5011], ["Ga", 0.1667, 0.3333, 0.5011], ["Ga", 0.3333, 0.6667, 0.5011], ["Ga", 0.3333, 0.1667, 0.5011], ["Ga", 0.5, 0.5, 0.5011], ["Ga", 0.6667, 0.8333, 0.5011], ["Ga", 0.5, 0.0, 0.5011], ["Ga", 0.6667, 0.3333, 0.5011], ["Ga", 0.8333, 0.6667, 0.5011], ["Ga", 0.8333, 0.1667, 0.5011], ["N", 0.1667, 0.6667, 0.487], ["N", 0.3333, 1.0, 0.487], ["N", 0.1667, 0.1667, 0.487], ["N", 0.3333, 0.5, 0.487], ["N", 0.5, 0.8333, 0.487], ["N", 0.5, 0.3333, 0.487], ["N", 0.6667, 0.6667, 0.487], ["N", 0.8333, 1.0, 0.487], ["N", 0.6667, 0.1667, 0.487], ["N", 0.8333, 0.5, 0.487], ["N", 0.0, 0.8333, 0.487], ["N", 1.0, 0.3333, 0.487], ["Ga", 0.1667, 0.6667, 0.4442], ["Ga", 0.3333, 1.0, 0.4442], ["Ga", 0.1667, 0.1667, 0.4442], ["Ga", 0.3333, 0.5, 0.4442], ["Ga", 0.5, 0.8333, 0.4442], ["Ga", 0.5, 0.3333, 0.4442], ["Ga", 0.6667, 0.6667, 0.4442], ["Ga", 0.8333, 1.0, 0.4442], ["Ga", 0.6667, 0.1667, 0.4442], ["Ga", 0.8333, 0.5, 0.4442], ["Ga", 0.0, 0.8333, 0.4442], ["Ga", 1.0, 0.3333, 0.4442], ["N", 0.0, 0.5, 0.4301], ["N", 0.1667, 0.8333, 0.4301], ["N", 0.0, 0.0, 0.4301], ["N", 0.1667, 0.3333, 0.4301], ["N", 0.3333, 0.6667, 0.4301], ["N", 0.3333, 0.1667, 0.4301], ["N", 0.5, 0.5, 0.4301], ["N", 0.6667, 0.8333, 0.4301], ["N", 0.5, 0.0, 0.4301], ["N", 0.6667, 0.3333, 0.4301], ["N", 0.8333, 0.6667, 0.4301], ["N", 0.8333, 0.1667, 0.4301], ["Ga", 0.0, 0.5, 0.3872], ["Ga", 0.1667, 0.8333, 0.3872], ["Ga", 0.0, 0.0, 0.3872], ["Ga", 0.1667, 0.3333, 0.3872], ["Ga", 0.3333, 0.6667, 0.3872], ["Ga", 0.3333, 0.1667, 0.3872], ["Ga", 0.5, 0.5, 0.3872], ["Ga", 0.6667, 0.8333, 0.3872], ["Ga", 0.5, 0.0, 0.3872], ["Ga", 0.6667, 0.3333, 0.3872], ["Ga", 0.8333, 0.6667, 0.3872], ["Ga", 0.8333, 0.1667, 0.3872], ["N", 0.1667, 0.6667, 0.3732], ["N", 0.3333, 1.0, 0.3732], ["N", 0.1667, 0.1667, 0.3732], ["N", 0.3333, 0.5, 0.3732], ["N", 0.5, 0.8333, 0.3732], ["N", 0.5, 0.3333, 0.3732], ["N", 0.6667, 0.6667, 0.3732], ["N", 0.8333, 1.0, 0.3732], ["N", 0.6667, 0.1667, 0.3732], ["N", 0.8333, 0.5, 0.3732], ["N", 0.0, 0.8333, 0.3732], ["N", 1.0, 0.3333, 0.3732], ["H", 0.3333, 1.0, 0.3509], ["H", 0.1667, 0.1667, 0.3509], ["H", 0.3333, 0.5, 0.3509], ["H", 0.5, 0.8333, 0.3509], ["H", 0.6667, 0.6667, 0.3509], ["H", 0.6667, 0.1667, 0.3509], ["H", 0.8333, 0.5, 0.3509], ["H", 0.0, 0.8333, 0.3509], ["H", 1.0, 0.3333, 0.3509], ["Ga", 0.0015, 0.5063, 0.0013], ["Ga", 0.1707, 0.8398, 0.0038], ["Ga", 0.0021, 0.0026, 0.0026], ["Ga", 0.1803, 0.3412, 0.9986], ["Ga", 0.3311, 0.6693, 0.9991], ["Ga", 0.3335, 0.1693, 0.002], ["Ga", 0.5094, 0.5146, 0.0012], ["Ga", 0.6736, 0.8434, 0.9999], ["Ga", 0.5074, 0.0072, 0.9983], ["Ga", 0.6743, 0.3427, 0.0013], ["Ga", 0.8425, 0.6794, 0.9977], ["Ga", 0.8374, 0.1713, 0.9968], ["N", 0.1678, 0.6703, 0.0158], ["N", 0.3422, 0.0065, 0.0146], ["N", 0.1693, 0.1722, 0.015], ["N", 0.3389, 0.5071, 0.0142], ["N", 0.502, 0.8377, 0.0123], ["N", 0.5032, 0.3406, 0.0131], ["N", 0.6769, 0.6781, 0.0142], ["N", 0.8375, 0.0088, 0.0142], ["N", 0.6734, 0.1739, 0.0135], ["N", 0.836, 0.5097, 0.0145], ["N", 0.0023, 0.8373, 0.0159], ["N", 0.007, 0.3378, 0.0111], ["Ga", 0.167, 0.6666, 0.0576], ["Ga", 0.3354, 0.0008, 0.0573], ["Ga", 0.1669, 0.1677, 0.0574], ["Ga", 0.3335, 0.5008, 0.0568], ["Ga", 0.4999, 0.8337, 0.056], ["Ga", 0.5007, 0.3346, 0.0568], ["Ga", 0.6691, 0.6688, 0.0568], ["Ga", 0.8335, 0.0014, 0.0568], ["Ga", 0.6678, 0.1671, 0.0564], ["Ga", 0.8339, 0.5021, 0.0571], ["Ga", 0.9992, 0.8327, 0.0578], ["Ga", 0.0008, 0.333, 0.0557], ["N", 0.0, 0.5, 0.0709], ["N", 0.1667, 0.8333, 0.0709], ["N", 0.0, 0.0, 0.0709], ["N", 0.1667, 0.3333, 0.0709], ["N", 0.3333, 0.6667, 0.0709], ["N", 0.3333, 0.1667, 0.0709], ["N", 0.5, 0.5, 0.0709], ["N", 0.6667, 0.8333, 0.0709], ["N", 0.5, 0.0, 0.0709], ["N", 0.6667, 0.3333, 0.0709], ["N", 0.8333, 0.6667, 0.0709], ["N", 0.8333, 0.1667, 0.0709], ["Ga", 0.0, 0.5, 0.1138], ["Ga", 0.1667, 0.8333, 0.1138], ["Ga", 0.0, 0.0, 0.1138], ["Ga", 0.1667, 0.3333, 0.1138], ["Ga", 0.3333, 0.6667, 0.1138], ["Ga", 0.3333, 0.1667, 0.1138], ["Ga", 0.5, 0.5, 0.1138], ["Ga", 0.6667, 0.8333, 0.1138], ["Ga", 0.5, 0.0, 0.1138], ["Ga", 0.6667, 0.3333, 0.1138], ["Ga", 0.8333, 0.6667, 0.1138], ["Ga", 0.8333, 0.1667, 0.1138], ["N", 0.1667, 0.6667, 0.1279], ["N", 0.3333, 1.0, 0.1279], ["N", 0.1667, 0.1667, 0.1279], ["N", 0.3333, 0.5, 0.1279], ["N", 0.5, 0.8333, 0.1279], ["N", 0.5, 0.3333, 0.1279], ["N", 0.6667, 0.6667, 0.1279], ["N", 0.8333, 1.0, 0.1279], ["N", 0.6667, 0.1667, 0.1279], ["N", 0.8333, 0.5, 0.1279], ["N", 0.0, 0.8333, 0.1279], ["N", 1.0, 0.3333, 0.1279], ["Ga", 0.1667, 0.6667, 0.1708], ["Ga", 0.3333, 1.0, 0.1708], ["Ga", 0.1667, 0.1667, 0.1708], ["Ga", 0.3333, 0.5, 0.1708], ["Ga", 0.5, 0.8333, 0.1708], ["Ga", 0.5, 0.3333, 0.1708], ["Ga", 0.6667, 0.6667, 0.1708], ["Ga", 0.8333, 1.0, 0.1708], ["Ga", 0.6667, 0.1667, 0.1708], ["Ga", 0.8333, 0.5, 0.1708], ["Ga", 0.0, 0.8333, 0.1708], ["Ga", 1.0, 0.3333, 0.1708], ["N", 0.0, 0.5, 0.1848], ["N", 0.1667, 0.8333, 0.1848], ["N", 0.0, 0.0, 0.1848], ["N", 0.1667, 0.3333, 0.1848], ["N", 0.3333, 0.6667, 0.1848], ["N", 0.3333, 0.1667, 0.1848], ["N", 0.5, 0.5, 0.1848], ["N", 0.6667, 0.8333, 0.1848], ["N", 0.5, 0.0, 0.1848], ["N", 0.6667, 0.3333, 0.1848], ["N", 0.8333, 0.6667, 0.1848], ["N", 0.8333, 0.1667, 0.1848], ["Ga", 0.0, 0.5, 0.2277], ["Ga", 0.1667, 0.8333, 0.2277], ["Ga", 0.0, 0.0, 0.2277], ["Ga", 0.1667, 0.3333, 0.2277], ["Ga", 0.3333, 0.6667, 0.2277], ["Ga", 0.3333, 0.1667, 0.2277], ["Ga", 0.5, 0.5, 0.2277], ["Ga", 0.6667, 0.8333, 0.2277], ["Ga", 0.5, 0.0, 0.2277], ["Ga", 0.6667, 0.3333, 0.2277], ["Ga", 0.8333, 0.6667, 0.2277], ["Ga", 0.8333, 0.1667, 0.2277], ["N", 0.1667, 0.6667, 0.2417], ["N", 0.3333, 1.0, 0.2417], ["N", 0.1667, 0.1667, 0.2417], ["N", 0.3333, 0.5, 0.2417], ["N", 0.5, 0.8333, 0.2417], ["N", 0.5, 0.3333, 0.2417], ["N", 0.6667, 0.6667, 0.2417], ["N", 0.8333, 1.0, 0.2417], ["N", 0.6667, 0.1667, 0.2417], ["N", 0.8333, 0.5, 0.2417], ["N", 0.0, 0.8333, 0.2417], ["N", 1.0, 0.3333, 0.2417], ["H", 0.3333, 1.0, 0.2641], ["H", 0.1667, 0.1667, 0.2641], ["H", 0.3333, 0.5, 0.2641], ["H", 0.5, 0.8333, 0.2641], ["H", 0.6667, 0.6667, 0.2641], ["H", 0.6667, 0.1667, 0.2641], ["H", 0.8333, 0.5, 0.2641], ["H", 0.0, 0.8333, 0.2641], ["H", 1.0, 0.3333, 0.2641], ["O", 0.9479, 0.3846, 0.9096], ["O", 0.6709, 0.6, 0.8101], ["O", 0.8188, 0.1493, 0.9565], ["O", 0.6481, 0.6588, 0.9051], ["Al", 0.0218, 0.1038, 0.7316], ["Al", 0.6844, 0.7075, 0.9436], ["Al", 0.9055, 0.2221, 0.9227], ["Al", 0.496, 0.3186, 0.6731], ["O", 0.766, 0.3166, 0.8594], ["N", 0.2312, 0.4316, 0.7644], ["O", 0.0378, 0.5105, 0.7428], ["Al", 0.1429, 0.7107, 0.8809], ["Al", 0.7593, 0.9014, 0.7417], ["N", 0.1905, 0.1247, 0.7569], ["O", 0.2574, 0.1226, 0.8621], ["Hf", 0.5017, 0.1995, 0.9408], ["Al", 0.8871, 0.5243, 0.7362], ["Al", 0.2885, 0.5051, 0.8749], ["O", 0.9907, 0.5905, 0.8612], ["O", 0.9824, 0.5317, 0.9612], ["O", 0.1586, 0.8254, 0.9639], ["O", 0.4111, 0.0339, 0.7612], ["O", 0.1396, 0.1162, 0.7034], ["O", 0.9457, 0.8344, 0.7998], ["O", 0.6006, 0.8636, 0.8574], ["Al", 0.3067, 0.8646, 0.6785], ["O", 0.5413, 0.835, 0.9149], ["O", 0.3627, 0.5433, 0.9094], ["O", 0.4237, 0.2451, 0.7138], ["O", 0.2561, 0.5346, 0.7043], ["Al", 0.6505, 0.9796, 0.9361], ["O", 0.8752, 0.2463, 0.7788], ["O", 0.7186, 0.8191, 0.6544], ["O", 0.0538, 0.1687, 0.8091], ["N", 0.2026, 0.3265, 0.862], ["O", 0.0911, 0.714, 0.9163], ["Hf", 0.3329, 0.3232, 0.7702], ["N", 0.3284, 0.2055, 0.655], ["O", 0.4302, 0.8205, 0.6969], ["Al", 0.1684, 0.4909, 0.6698], ["O", 0.4672, 0.9825, 0.6546], ["O", 0.1155, 0.6821, 0.8068], ["Al", 0.8318, 0.9839, 0.6699], ["O", 0.9003, 0.0125, 0.8653], ["N", 0.3265, 0.7477, 0.7572], ["O", 0.6217, 0.2699, 0.6556], ["O", 0.6381, 0.4384, 0.6988], ["Al", 0.8777, 0.4442, 0.8836], ["O", 0.4746, 0.3696, 0.9227], ["N", 0.3767, 0.3686, 0.8131], ["O", 0.2529, 0.8804, 0.8676], ["O", 0.5369, 0.3858, 0.8633], ["Al", 0.3502, 0.2956, 0.85], ["O", 0.2382, 0.3258, 0.9596], ["O", 0.4652, 0.592, 0.8587], ["O", 0.1609, 0.7057, 0.6981], ["Al", 0.2872, 0.8725, 0.781], ["O", 0.7533, 0.3422, 0.7387], ["O", 0.6861, 0.3623, 0.96], ["O", 0.2392, 0.531, 0.8171], ["O", 0.7739, 0.1158, 0.8294], ["O", 0.5569, 0.4919, 0.6537], ["Al", 0.2834, 0.0254, 0.8899], ["O", 0.2372, 0.9742, 0.8078], ["Hf", 0.7096, 0.6286, 0.6831], ["O", 0.05, 0.1916, 0.9195], ["Al", 0.5894, 0.3319, 0.7299], ["Al", 0.6048, 0.4817, 0.897], ["Al", 0.5392, 0.7271, 0.8879], ["O", 0.5272, 0.5693, 0.9616], ["Al", 0.3197, 0.6106, 0.7829], ["O", 0.637, 0.1241, 0.7082], ["O", 0.913, 0.0175, 0.7629], ["O", 0.0307, 0.9949, 0.9633], ["Al", 0.5593, 0.8527, 0.8188], ["Al", 0.0439, 0.3611, 0.7571], ["O", 0.1481, 0.3301, 0.6565], ["Al", 0.3842, 0.4569, 0.9386], ["Al", 0.1103, 0.9829, 0.7846], ["O", 0.853, 0.5741, 0.7714], ["O", 0.3314, 0.627, 0.6538], ["O", 0.8936, 0.6271, 0.7062], ["Al", 0.1101, 0.5666, 0.8339], ["O", 0.5505, 0.3956, 0.7622], ["O", 0.9979, 0.0434, 0.6526], ["O", 0.698, 0.3484, 0.8104], ["Al", 0.4244, 0.6646, 0.6886], ["Al", 0.0424, 0.8568, 0.9412], ["O", 0.8715, 0.667, 0.6537], ["N", 0.138, 0.0063, 0.913], ["Al", 0.0022, 0.717, 0.7875], ["Al", 0.7519, 0.0298, 0.8654], ["Al", 0.7643, 0.7705, 0.7918], ["O", 0.4142, 0.8802, 0.8125], ["O", 0.324, 0.9765, 0.7075], ["Al", 0.1488, 0.6704, 0.9486], ["O", 0.1214, 0.8414, 0.7626], ["Al", 0.1442, 0.3406, 0.8236], ["Al", 0.4964, 0.5558, 0.8224], ["O", 0.9616, 0.2336, 0.7283], ["O", 0.7645, 0.4832, 0.906], ["Al", 0.686, 0.4727, 0.7886], ["O", 0.7316, 0.9038, 0.8041], ["O", 0.5384, 0.0394, 0.9573], ["N", 0.8454, 0.6934, 0.954], ["O", 0.1614, 0.8197, 0.6539], ["Al", 0.6267, 0.1208, 0.6698], ["O", 0.4893, 0.6846, 0.8002], ["O", 0.7191, 0.7419, 0.7551], ["O", 0.0272, 0.5149, 0.6572], ["Al", 0.347, 0.9682, 0.8345], ["Al", 0.875, 0.0851, 0.7982], ["Al", 0.8217, 0.2899, 0.8213], ["O", 0.4855, 0.1224, 0.8438], ["Al", 0.1579, 0.1421, 0.9434], ["Al", 0.6081, 0.2895, 0.8458], ["O", 0.2228, 0.6177, 0.868], ["Al", 0.2061, 0.6362, 0.7279], ["O", 0.3245, 0.1483, 0.9611], ["O", 0.7563, 0.0874, 0.9031], ["Hf", 0.4724, 0.9443, 0.7334], ["Al", 0.2711, 0.0881, 0.7233], ["Al", 0.7769, 0.1857, 0.7384], ["O", 0.7729, 0.103, 0.6563], ["Hf", 0.0817, 0.1206, 0.8811], ["Al", 0.1628, 0.1769, 0.6674], ["O", 0.8531, 0.9676, 0.7079], ["O", 0.571, 0.6674, 0.701], ["O", 0.9999, 0.3828, 0.8288], ["O", 0.2756, 0.6367, 0.9611], ["O", 0.6713, 0.9982, 0.7487], ["O", 0.6966, 0.8621, 0.9591], ["Al", 0.0155, 0.667, 0.6746], ["O", 0.4506, 0.1097, 0.9042], ["Al", 0.8298, 0.5181, 0.9437]]}, "structure_after_r2scan": {"lattice_angstrom": [[9.567, 5.524, 0.0], [-9.567, 5.524, 0.0], [0.0, 0.0, 45.628]], "sites_fractional": [["Ga", 0.9978, 0.4957, 0.6155], ["Ga", 0.1644, 0.8309, 0.6142], ["Ga", 0.9973, 0.9985, 0.6129], ["Ga", 0.1643, 0.3284, 0.6144], ["Ga", 0.3341, 0.6595, 0.614], ["Ga", 0.3316, 0.1669, 0.616], ["Ga", 0.5036, 0.492, 0.6149], ["Ga", 0.6695, 0.8248, 0.6154], ["Ga", 0.489, 0.9904, 0.6145], ["Ga", 0.6591, 0.3224, 0.6157], ["Ga", 0.8347, 0.6632, 0.6143], ["Ga", 0.8246, 0.1551, 0.6154], ["N", 0.1663, 0.6616, 0.6009], ["N", 0.3285, 0.9976, 0.6005], ["N", 0.1631, 0.1641, 0.5998], ["N", 0.3346, 0.4926, 0.601], ["N", 0.5011, 0.8275, 0.602], ["N", 0.5006, 0.3276, 0.5997], ["N", 0.6672, 0.6605, 0.6003], ["N", 0.8289, 0.9947, 0.6], ["N", 0.661, 0.1575, 0.6012], ["N", 0.8296, 0.491, 0.602], ["N", 0.9987, 0.8319, 0.6004], ["N", 0.9935, 0.3261, 0.6022], ["Ga", 0.1666, 0.6662, 0.5581], ["Ga", 0.3327, 0.0005, 0.5581], ["Ga", 0.167, 0.1667, 0.5577], ["Ga", 0.334, 0.4986, 0.5581], ["Ga", 0.5008, 0.8329, 0.5585], ["Ga", 0.5001, 0.3325, 0.5579], ["Ga", 0.6667, 0.6659, 0.558], ["Ga", 0.8326, 0.9995, 0.5577], ["Ga", 0.666, 0.1659, 0.5583], ["Ga", 0.8323, 0.4982, 0.5586], ["Ga", 0.0, 0.8334, 0.5578], ["Ga", 0.9989, 0.3322, 0.5586], ["N", 0.0, 0.5, 0.544], ["N", 0.1667, 0.8333, 0.544], ["N", 0.0, 0.0, 0.544], ["N", 0.1667, 0.3333, 0.544], ["N", 0.3333, 0.6667, 0.544], ["N", 0.3333, 0.1667, 0.544], ["N", 0.5, 0.5, 0.544], ["N", 0.6667, 0.8333, 0.544], ["N", 0.5, 0.0, 0.544], ["N", 0.6667, 0.3333, 0.544], ["N", 0.8333, 0.6667, 0.544], ["N", 0.8333, 0.1667, 0.544], ["Ga", 0.0, 0.5, 0.5011], ["Ga", 0.1667, 0.8333, 0.5011], ["Ga", 0.0, 0.0, 0.5011], ["Ga", 0.1667, 0.3333, 0.5011], ["Ga", 0.3333, 0.6667, 0.5011], ["Ga", 0.3333, 0.1667, 0.5011], ["Ga", 0.5, 0.5, 0.5011], ["Ga", 0.6667, 0.8333, 0.5011], ["Ga", 0.5, 0.0, 0.5011], ["Ga", 0.6667, 0.3333, 0.5011], ["Ga", 0.8333, 0.6667, 0.5011], ["Ga", 0.8333, 0.1667, 0.5011], ["N", 0.1667, 0.6667, 0.487], ["N", 0.3333, 1.0, 0.487], ["N", 0.1667, 0.1667, 0.487], ["N", 0.3333, 0.5, 0.487], ["N", 0.5, 0.8333, 0.487], ["N", 0.5, 0.3333, 0.487], ["N", 0.6667, 0.6667, 0.487], ["N", 0.8333, 1.0, 0.487], ["N", 0.6667, 0.1667, 0.487], ["N", 0.8333, 0.5, 0.487], ["N", 0.0, 0.8333, 0.487], ["N", 1.0, 0.3333, 0.487], ["Ga", 0.1667, 0.6667, 0.4442], ["Ga", 0.3333, 1.0, 0.4442], ["Ga", 0.1667, 0.1667, 0.4442], ["Ga", 0.3333, 0.5, 0.4442], ["Ga", 0.5, 0.8333, 0.4442], ["Ga", 0.5, 0.3333, 0.4442], ["Ga", 0.6667, 0.6667, 0.4442], ["Ga", 0.8333, 1.0, 0.4442], ["Ga", 0.6667, 0.1667, 0.4442], ["Ga", 0.8333, 0.5, 0.4442], ["Ga", 0.0, 0.8333, 0.4442], ["Ga", 1.0, 0.3333, 0.4442], ["N", 0.0, 0.5, 0.4301], ["N", 0.1667, 0.8333, 0.4301], ["N", 0.0, 0.0, 0.4301], ["N", 0.1667, 0.3333, 0.4301], ["N", 0.3333, 0.6667, 0.4301], ["N", 0.3333, 0.1667, 0.4301], ["N", 0.5, 0.5, 0.4301], ["N", 0.6667, 0.8333, 0.4301], ["N", 0.5, 0.0, 0.4301], ["N", 0.6667, 0.3333, 0.4301], ["N", 0.8333, 0.6667, 0.4301], ["N", 0.8333, 0.1667, 0.4301], ["Ga", 0.0, 0.5, 0.3872], ["Ga", 0.1667, 0.8333, 0.3872], ["Ga", 0.0, 0.0, 0.3872], ["Ga", 0.1667, 0.3333, 0.3872], ["Ga", 0.3333, 0.6667, 0.3872], ["Ga", 0.3333, 0.1667, 0.3872], ["Ga", 0.5, 0.5, 0.3872], ["Ga", 0.6667, 0.8333, 0.3872], ["Ga", 0.5, 0.0, 0.3872], ["Ga", 0.6667, 0.3333, 0.3872], ["Ga", 0.8333, 0.6667, 0.3872], ["Ga", 0.8333, 0.1667, 0.3872], ["N", 0.1667, 0.6667, 0.3732], ["N", 0.3333, 1.0, 0.3732], ["N", 0.1667, 0.1667, 0.3732], ["N", 0.3333, 0.5, 0.3732], ["N", 0.5, 0.8333, 0.3732], ["N", 0.5, 0.3333, 0.3732], ["N", 0.6667, 0.6667, 0.3732], ["N", 0.8333, 1.0, 0.3732], ["N", 0.6667, 0.1667, 0.3732], ["N", 0.8333, 0.5, 0.3732], ["N", 0.0, 0.8333, 0.3732], ["N", 1.0, 0.3333, 0.3732], ["H", 0.3333, 1.0, 0.3509], ["H", 0.1667, 0.1667, 0.3509], ["H", 0.3333, 0.5, 0.3509], ["H", 0.5, 0.8333, 0.3509], ["H", 0.6667, 0.6667, 0.3509], ["H", 0.6667, 0.1667, 0.3509], ["H", 0.8333, 0.5, 0.3509], ["H", 0.0, 0.8333, 0.3509], ["H", 1.0, 0.3333, 0.3509], ["Ga", 0.9993, 0.5055, 0.0012], ["Ga", 0.1686, 0.8392, 0.0037], ["Ga", 0.9999, 0.0019, 0.0027], ["Ga", 0.1774, 0.34, 0.9987], ["Ga", 0.329, 0.6687, 0.9987], ["Ga", 0.3309, 0.1684, 0.002], ["Ga", 0.5065, 0.5134, 0.0011], ["Ga", 0.6714, 0.8426, 0.9999], ["Ga", 0.5053, 0.0069, 0.9984], ["Ga", 0.6723, 0.3418, 0.0011], ["Ga", 0.8399, 0.6784, 0.9977], ["Ga", 0.8349, 0.1703, 0.997], ["N", 0.1658, 0.6697, 0.0158], ["N", 0.3401, 0.0058, 0.0146], ["N", 0.1675, 0.1718, 0.0151], ["N", 0.3366, 0.5064, 0.0141], ["N", 0.5, 0.8372, 0.0123], ["N", 0.5014, 0.3399, 0.0131], ["N", 0.6743, 0.6771, 0.0142], ["N", 0.8355, 0.008, 0.0144], ["N", 0.6715, 0.1735, 0.0136], ["N", 0.834, 0.5086, 0.0146], ["N", 0.0004, 0.8366, 0.0159], ["N", 0.005, 0.3372, 0.0113], ["Ga", 0.1668, 0.6666, 0.0575], ["Ga", 0.3351, 0.0007, 0.0572], ["Ga", 0.1666, 0.1676, 0.0574], ["Ga", 0.3332, 0.5008, 0.0567], ["Ga", 0.4995, 0.8336, 0.0559], ["Ga", 0.5005, 0.3346, 0.0567], ["Ga", 0.6688, 0.6686, 0.0567], ["Ga", 0.8332, 0.0013, 0.0568], ["Ga", 0.6676, 0.1672, 0.0564], ["Ga", 0.8335, 0.502, 0.057], ["Ga", 0.9989, 0.8325, 0.0577], ["Ga", 0.0005, 0.333, 0.0557], ["N", 0.0, 0.5, 0.0709], ["N", 0.1667, 0.8333, 0.0709], ["N", 0.0, 0.0, 0.0709], ["N", 0.1667, 0.3333, 0.0709], ["N", 0.3333, 0.6667, 0.0709], ["N", 0.3333, 0.1667, 0.0709], ["N", 0.5, 0.5, 0.0709], ["N", 0.6667, 0.8333, 0.0709], ["N", 0.5, 0.0, 0.0709], ["N", 0.6667, 0.3333, 0.0709], ["N", 0.8333, 0.6667, 0.0709], ["N", 0.8333, 0.1667, 0.0709], ["Ga", 0.0, 0.5, 0.1138], ["Ga", 0.1667, 0.8333, 0.1138], ["Ga", 0.0, 0.0, 0.1138], ["Ga", 0.1667, 0.3333, 0.1138], ["Ga", 0.3333, 0.6667, 0.1138], ["Ga", 0.3333, 0.1667, 0.1138], ["Ga", 0.5, 0.5, 0.1138], ["Ga", 0.6667, 0.8333, 0.1138], ["Ga", 0.5, 0.0, 0.1138], ["Ga", 0.6667, 0.3333, 0.1138], ["Ga", 0.8333, 0.6667, 0.1138], ["Ga", 0.8333, 0.1667, 0.1138], ["N", 0.1667, 0.6667, 0.1279], ["N", 0.3333, 1.0, 0.1279], ["N", 0.1667, 0.1667, 0.1279], ["N", 0.3333, 0.5, 0.1279], ["N", 0.5, 0.8333, 0.1279], ["N", 0.5, 0.3333, 0.1279], ["N", 0.6667, 0.6667, 0.1279], ["N", 0.8333, 1.0, 0.1279], ["N", 0.6667, 0.1667, 0.1279], ["N", 0.8333, 0.5, 0.1279], ["N", 0.0, 0.8333, 0.1279], ["N", 1.0, 0.3333, 0.1279], ["Ga", 0.1667, 0.6667, 0.1708], ["Ga", 0.3333, 1.0, 0.1708], ["Ga", 0.1667, 0.1667, 0.1708], ["Ga", 0.3333, 0.5, 0.1708], ["Ga", 0.5, 0.8333, 0.1708], ["Ga", 0.5, 0.3333, 0.1708], ["Ga", 0.6667, 0.6667, 0.1708], ["Ga", 0.8333, 1.0, 0.1708], ["Ga", 0.6667, 0.1667, 0.1708], ["Ga", 0.8333, 0.5, 0.1708], ["Ga", 0.0, 0.8333, 0.1708], ["Ga", 1.0, 0.3333, 0.1708], ["N", 0.0, 0.5, 0.1848], ["N", 0.1667, 0.8333, 0.1848], ["N", 0.0, 0.0, 0.1848], ["N", 0.1667, 0.3333, 0.1848], ["N", 0.3333, 0.6667, 0.1848], ["N", 0.3333, 0.1667, 0.1848], ["N", 0.5, 0.5, 0.1848], ["N", 0.6667, 0.8333, 0.1848], ["N", 0.5, 0.0, 0.1848], ["N", 0.6667, 0.3333, 0.1848], ["N", 0.8333, 0.6667, 0.1848], ["N", 0.8333, 0.1667, 0.1848], ["Ga", 0.0, 0.5, 0.2277], ["Ga", 0.1667, 0.8333, 0.2277], ["Ga", 0.0, 0.0, 0.2277], ["Ga", 0.1667, 0.3333, 0.2277], ["Ga", 0.3333, 0.6667, 0.2277], ["Ga", 0.3333, 0.1667, 0.2277], ["Ga", 0.5, 0.5, 0.2277], ["Ga", 0.6667, 0.8333, 0.2277], ["Ga", 0.5, 0.0, 0.2277], ["Ga", 0.6667, 0.3333, 0.2277], ["Ga", 0.8333, 0.6667, 0.2277], ["Ga", 0.8333, 0.1667, 0.2277], ["N", 0.1667, 0.6667, 0.2417], ["N", 0.3333, 1.0, 0.2417], ["N", 0.1667, 0.1667, 0.2417], ["N", 0.3333, 0.5, 0.2417], ["N", 0.5, 0.8333, 0.2417], ["N", 0.5, 0.3333, 0.2417], ["N", 0.6667, 0.6667, 0.2417], ["N", 0.8333, 1.0, 0.2417], ["N", 0.6667, 0.1667, 0.2417], ["N", 0.8333, 0.5, 0.2417], ["N", 0.0, 0.8333, 0.2417], ["N", 1.0, 0.3333, 0.2417], ["H", 0.3333, 1.0, 0.2641], ["H", 0.1667, 0.1667, 0.2641], ["H", 0.3333, 0.5, 0.2641], ["H", 0.5, 0.8333, 0.2641], ["H", 0.6667, 0.6667, 0.2641], ["H", 0.6667, 0.1667, 0.2641], ["H", 0.8333, 0.5, 0.2641], ["H", 0.0, 0.8333, 0.2641], ["H", 1.0, 0.3333, 0.2641], ["O", 0.9363, 0.3814, 0.9098], ["O", 0.6632, 0.5951, 0.8103], ["O", 0.8142, 0.1481, 0.9569], ["O", 0.6396, 0.6551, 0.9054], ["Al", 0.0146, 0.1, 0.7322], ["Al", 0.6784, 0.7058, 0.9436], ["Al", 0.8973, 0.2195, 0.9228], ["Al", 0.4934, 0.3168, 0.6733], ["O", 0.7525, 0.3103, 0.8598], ["N", 0.2174, 0.4219, 0.7655], ["O", 0.0281, 0.503, 0.7431], ["Al", 0.1314, 0.7079, 0.881], ["Al", 0.7523, 0.8963, 0.7417], ["N", 0.181, 0.1163, 0.7568], ["O", 0.2468, 0.119, 0.8625], ["Hf", 0.4948, 0.1984, 0.9407], ["Al", 0.8779, 0.5173, 0.7364], ["Al", 0.2796, 0.5029, 0.8747], ["O", 0.9791, 0.5872, 0.8615], ["O", 0.9777, 0.5302, 0.9613], ["O", 0.1528, 0.8238, 0.9639], ["O", 0.4045, 0.0233, 0.7627], ["O", 0.134, 0.1175, 0.7036], ["O", 0.9373, 0.8273, 0.7995], ["O", 0.5893, 0.8569, 0.8582], ["Al", 0.3012, 0.8584, 0.6792], ["O", 0.5338, 0.8317, 0.9157], ["O", 0.3557, 0.5441, 0.9092], ["O", 0.4191, 0.2359, 0.7129], ["O", 0.2521, 0.5282, 0.7047], ["Al", 0.6438, 0.9774, 0.9364], ["O", 0.8611, 0.2384, 0.7795], ["O", 0.7176, 0.8178, 0.6543], ["O", 0.0401, 0.1663, 0.81], ["N", 0.1916, 0.322, 0.8626], ["O", 0.081, 0.7114, 0.9165], ["Hf", 0.3209, 0.3154, 0.7712], ["N", 0.3254, 0.2067, 0.6549], ["O", 0.4249, 0.8155, 0.6973], ["Al", 0.1635, 0.4895, 0.6703], ["O", 0.463, 0.9796, 0.655], ["O", 0.105, 0.6735, 0.8068], ["Al", 0.8289, 0.9821, 0.6702], ["O", 0.8878, 0.0037, 0.8666], ["N", 0.318, 0.738, 0.7576], ["O", 0.6189, 0.2674, 0.6559], ["O", 0.6308, 0.4371, 0.6997], ["Al", 0.8658, 0.4394, 0.8834], ["O", 0.4647, 0.3675, 0.9228], ["N", 0.3732, 0.3621, 0.8135], ["O", 0.244, 0.8771, 0.868], ["O", 0.5267, 0.3815, 0.8638], ["Al", 0.3391, 0.2913, 0.8503], ["O", 0.2309, 0.3243, 0.9594], ["O", 0.4562, 0.5868, 0.8589], ["O", 0.1554, 0.6953, 0.698], ["Al", 0.2767, 0.8598, 0.7817], ["O", 0.743, 0.3356, 0.7388], ["O", 0.6807, 0.3618, 0.9598], ["O", 0.2267, 0.5226, 0.8184], ["O", 0.7627, 0.1086, 0.8303], ["O", 0.5571, 0.4906, 0.6536], ["Al", 0.2762, 0.0233, 0.8899], ["O", 0.2262, 0.9629, 0.8079], ["Hf", 0.7073, 0.6267, 0.6836], ["O", 0.0411, 0.1883, 0.9195], ["Al", 0.5801, 0.3276, 0.7303], ["Al", 0.5955, 0.4782, 0.8971], ["Al", 0.528, 0.7212, 0.8888], ["O", 0.5205, 0.5677, 0.9616], ["Al", 0.3078, 0.6009, 0.784], ["O", 0.6302, 0.1171, 0.7084], ["O", 0.9037, 0.0135, 0.7633], ["O", 0.0254, 0.9938, 0.9635], ["Al", 0.548, 0.8432, 0.8196], ["Al", 0.0303, 0.3528, 0.7582], ["O", 0.1439, 0.3295, 0.6565], ["Al", 0.3763, 0.4566, 0.9385], ["Al", 0.1033, 0.971, 0.7838], ["O", 0.8414, 0.5659, 0.7715], ["O", 0.3265, 0.6243, 0.6541], ["O", 0.8888, 0.6223, 0.7064], ["Al", 0.0984, 0.5613, 0.8345], ["O", 0.5389, 0.3896, 0.7623], ["O", 0.9951, 0.0432, 0.6527], ["O", 0.6862, 0.3418, 0.8105], ["Al", 0.4195, 0.66, 0.6892], ["Al", 0.0357, 0.8545, 0.9413], ["O", 0.8691, 0.665, 0.6539], ["N", 0.131, 0.0038, 0.9133], ["Al", 0.9909, 0.7073, 0.7876], ["Al", 0.7403, 0.0227, 0.866], ["Al", 0.7564, 0.7651, 0.792], ["O", 0.4027, 0.8698, 0.8136], ["O", 0.3125, 0.9671, 0.7083], ["Al", 0.1429, 0.6692, 0.9484], ["O", 0.1117, 0.8294, 0.7626], ["Al", 0.1251, 0.3341, 0.8251], ["Al", 0.4893, 0.5493, 0.8229], ["O", 0.9508, 0.2279, 0.7289], ["O", 0.7554, 0.4806, 0.9061], ["Al", 0.6741, 0.4655, 0.7888], ["O", 0.7208, 0.896, 0.8047], ["O", 0.5335, 0.0393, 0.9576], ["N", 0.8397, 0.6913, 0.9542], ["O", 0.1578, 0.815, 0.6542], ["Al", 0.6225, 0.1176, 0.6703], ["O", 0.4776, 0.6757, 0.801], ["O", 0.7124, 0.7372, 0.7553], ["O", 0.0218, 0.5108, 0.6569], ["Al", 0.3378, 0.9621, 0.8346], ["Al", 0.8626, 0.0776, 0.7986], ["Al", 0.8075, 0.281, 0.8214], ["O", 0.4734, 0.1181, 0.8436], ["Al", 0.1505, 0.14, 0.9431], ["Al", 0.5958, 0.2848, 0.8458], ["O", 0.2106, 0.6134, 0.8686], ["Al", 0.1979, 0.6262, 0.7284], ["O", 0.319, 0.1471, 0.9612], ["O", 0.7472, 0.085, 0.9035], ["Hf", 0.4631, 0.9363, 0.7343], ["Al", 0.2632, 0.0842, 0.7227], ["Al", 0.7658, 0.1786, 0.7387], ["O", 0.7693, 0.1007, 0.6563], ["Hf", 0.071, 0.1147, 0.8812], ["Al", 0.1597, 0.1779, 0.6676], ["O", 0.8485, 0.9634, 0.7081], ["O", 0.5677, 0.665, 0.701], ["O", 0.9849, 0.3784, 0.8297], ["O", 0.2708, 0.6368, 0.961], ["O", 0.6624, 0.9908, 0.7489], ["O", 0.6918, 0.8605, 0.9593], ["Al", 0.0106, 0.6616, 0.6749], ["O", 0.4435, 0.1093, 0.9043], ["Al", 0.8255, 0.5164, 0.9433]]}, "definitions": "The barrier for holes is the channel's valence edge less the insulator's, and that for electrons is the insulator's conduction edge less the channel's. By our own rule, the glass's valence edge passes over one filled level for every 20 anions, which in oxides usually puts it 0.2 to 0.7 eV under the highest, and with nitrogen can put it further. Its conduction edge passes over up to as many empty levels that are spread over fewer than ten atoms.", "run_times": ["r²SCAN and HSE06 on the channel's crystal (4 atoms): 11 s on 16 vCPUs (Intel Xeon).", "melt, quench and vibrations of the glass with PET-MAD, 6 runs (124 atoms): 1,663 to 3,257 s each on 4 vCPUs (AMD EPYC, Intel Xeon).", "r²SCAN relaxation of the glass in the DFT code, 6 runs (124 atoms): 115 to 425 s each on 16 vCPUs (AMD EPYC, Intel Xeon).", "levels of the glass in the DFT code, once with HSE06 and twice with dielectric-dependent PBE0, 6 runs (124 atoms): 215 to 1,347 s each on 16 vCPUs (AMD EPYC, Intel Xeon).", "melt and quench of the insulator on the channel with PET-MAD, 10 runs (303 atoms): 1,576 to 2,410 s each on 16 vCPUs (AMD EPYC).", "r²SCAN relaxation of the stack in the DFT code, 10 runs (393 atoms): 357 to 1,080 s each on 16 vCPUs (AMD EPYC, Intel Xeon)."]}